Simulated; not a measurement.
{"formula": "La2Pd3CuZn4", "space_group": "P-4m2", "property": "optical response and colour of a metal", "method": {"name": "r²SCAN", "program": "dft", "known_error": "In our tests on 21 metals, its reflectance near 633 nm missed the measured one by 4 percentage points in the median, but by 19 to 28 in copper, TiN and AuAl₂, and in an earlier test by 38 in VN."}, "notes": ["The spectrum is that of independent particles, without local fields or spin–orbit coupling. The free electrons' damping isn't calculated, but taken as 0.1 eV. The transitions between bands are smeared by 0.1 eV, and their lifetimes, which would smooth peaks and dips, are left out.", "A reflectance is a flat surface's at normal incidence, and the colour is that of its mirror reflection in daylight. They and ε are means over polarisations. The film is free-standing and has that mean ε, and the sunlight is AM1.5G. The sphere is far smaller than the wavelength, and a value for a range is a mean over photon energy. The dip is the lowest clear local minimum from 390 to 750 nm, and its place is only rough.", "r²SCAN misplaces the f levels of La, so the transitions from or to them are unreliable.", "The lowest plasmon is taken as the first energy at which ε₁ rises through zero with an ε₂ under 2, or under 5 if that zero is sharp. The strongest peak of energy loss can lie far higher. Over 8 eV ε₁ often grazes zero, so the plasmon can be many eV wide, and another zero could have counted. Its energy hasn't been tested against measurement."], "values": {"unscreened_plasma_energy_of_free_electrons_eV": 4.82, "least_unscreened_plasma_energy_over_polarisations_eV": 3.96, "polarisation_of_plasmon_and_onset": "across c", "lowest_plasmon_eV": 11.2, "interband_onset_eV": null, "reflectance_percent": {"450 nm": 49, "550 nm": 60, "633 nm": 62, "650 nm": 63}, "permittivity_at_633_nm": {"ε1": -7.7, "ε2": 14}, "dip_in_reflectance": {"wavelength_nm": 410, "reflectance_percent": 44}, "interband_ε2": {"0.5 eV": 77, "0.75 eV": 54, "1 eV": 41, "1.25 eV": 26, "1.5 eV": 16, "2 eV": 14, "3 eV": 8.4, "5 eV": 4.5}, "plasmonic_quality_−ε1/ε2_at_633_nm": 0.56, "colour_CIELAB": {"L*": 82, "a*": -3, "b*": 10, "C*": 10}, "sunlight_absorbed_by_an_opaque_piece_percent": 33, "daylight_through_a_10_nm_film_percent": 32, "width_of_hyperbolic_range_eV": 0.0, "absorption_of_a_small_sphere_in_water_um2_per_um3": {"400 to 700 nm": 25, "700 to 1350 nm": 4.7}, "mean_interband_ε2_from_800_to_2500_nm": 40}, "structure": {"cell": {"a": 4.325, "c": 10.228}, "sites": [["La", "2g", 0, 0.5, 0.2417], ["Pd", "1a", 0, 0, 0], ["Pd", "2g", 0, 0.5, 0.6328], ["Cu", "1b", 0.5, 0.5, 0], ["Zn", "1c", 0.5, 0.5, 0.5], ["Zn", "1d", 0, 0, 0.5], ["Zn", "2g", 0, 0.5, 0.8791]], "relaxed_in": "r²SCAN", "starting_structure": "a calculated one from the Alexandria database"}, "ground_state": {"method": "r²SCAN", "program": "dft", "energy_above_hull_meV_per_atom": 43, "magnetic_order": "none"}, "notes_on_the_results": {"notes": ["The free electrons' plasma energy is 4.82 eV (5.2 across c and 4.0 along c). The plasmon is given for light polarised across c, where the crystal conducts best. That polarisation's ε₁ first rises through zero at 7.01 eV, but with an ε₂ of 2.7 that is too damped to count as a plasmon. With such a loss a zero counts only if its width is under a fifth of its energy, and this one's width is 2.76 eV. The lowest zero that is sharp, or has little loss, is the plasmon at 11.20 eV.", "Up to 8 eV, the mean ε₂ of the transitions between bands has a local peak of 9.7 at 3.3 eV. For light polarised across c, the ε₂ of the transitions between bands is already over 1 at 0.3 eV, the lowest energy that is looked at, so no onset is given. A clear window, in which it stays under 1 just above the plasmon, is looked for only where the plasmon lies under 5 eV.", "At 633 nm, by axis, ε is −6.1 + 15i across c and −11 + 11i along c. Depending on the polarisation, it reflects 59% across c and 69% along c, a contrast of 10 points.", "The absorption of a small sphere of it in water has no strong, clear peak between 0.5 and 5 eV, but rises to 101 μm² per μm³ by 5 eV. The sphere's plasmon needs ε₁ near −3.5 and a small ε₂.", "From 2.86 eV to 3.29 eV, ε₁ is negative for one polarisation and positive for another, and that is the widest of several such stretches. But to count as hyperbolic it has to be larger in size than ε₂ in both, and no such range is 0.05 eV wide. Within that stretch it comes nearest at 3.08 eV, where ε is −2.2 + 8.7i across c and 1.2 + 9.7i along c."]}, "run_times": {"this_property": ["r²SCAN single point with independent-particle optics (10 atoms, 294 k-points, 147-point k-mesh for the optics, 171 bands, k·p interpolation between the k-points): 2.3 min on 4 vCPUs (AMD EPYC)."]}}